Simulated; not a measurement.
{"formula": "HfO2", "space_group": "Pca2_1", "property": "point defect", "of": {"defect": "Bi on Hf's site"}, "method": {"name": "DD-RSH-CAM supercell at one k-point, with the atoms relaxed from where r²SCAN left them after a search in PBEsol, and corrected for its size, with r²SCAN's changes of energy in a larger supercell of 192 atoms", "program": "VASP 6.6.1, with our DFT code for the band gap and the permittivities, and pydefect 0.10.1 for the correction", "known_error": "This sort of defect wasn't checked systematically, but donors' levels deeper than 0.1 eV were 0.4 eV from measured ones on average, and anion vacancies' 0.2 eV; those tests had no larger supercell and no relaxation in the hybrid. This method failed a later check on impurities of many sorts, though it would have passed without the cases in Ge. It missed 6 of 24 measured levels, and we allowed at most a fifth. With each missed one put at a band edge, it was off by 19% of the gap on average, and a guess of mid-gap by 28%. That leaves out 82 more, which it hadn't settled or hadn't been run for. Of the 17 in hosts other than Ge it missed 3, and was off by 14%, against that guess's 25%."}, "notes": ["Charges from +1 to −1 were calculated, in a supercell of 96 atoms whose images lie 10.5 Å apart. There, at one mean-value k-point, away from Γ, VASP relaxed 20 defect structures with PBEsol, and then, with r²SCAN, the best at each charge that the defect held. A relaxation stops, often at its first step in the second functional, once it is predicted to gain under 4 meV more in the first or 8 meV in the second, and that gain is counted. One that runs out of steps may have up to 50 meV left. The size correction (after Kumagai and Oba) uses a static permittivity of 19 to 24 by axis.", "VASP then relaxed the perfect cell and four of the defect's structures in DD-RSH-CAM, on the same lattice. The perfect cell's atoms moved by up to 0.05 Å, which gained 0.15 eV, and the defect's structures were given the same moves beforehand. The valence-band top is the perfect cell's highest level, moved by r²SCAN's step from its k-point to the true top. The gap of 7.19 eV is DD-RSH-CAM's by our DFT code on r²SCAN's structure, plus the 0.07 eV by which relaxing widened it at the cell's k-point. These values leave out spin–orbit coupling, which narrows the ground state's gap by 0.05 eV. DD-RSH-CAM's share of exact exchange falls from 100% at short range to 21% at long range, which is the inverse of the crystal's electronic permittivity, and is half way between at 0.3 Å. Where a band edge is made of d levels whose shell isn't full, DD-RSH-CAM's gap can be far too wide: by 1 to 3 eV in the monoxides from MnO to NiO (Liu et al., 2020, J. Phys.: Condens. Matter 32, 015502). In our tests it is 0.7 eV too wide in TiO₂, whose shell is empty, and in LiCoO₂, whose cobalt has no moment, it is 6.5 eV where HSE06 gives 4.2.", "Spin–orbit coupling is left out, and could move a level in the 6p shell of Bi by half an eV or more, though hardly one in its 6s shell.", "Only the nearest neighbours are listed, so longer bonds may be left out.", "The remaining notes are on the crystal's structure and ground state.", "The gap in r²SCAN is typically 20 to 30% too narrow, by our tests."], "structure": {"cell": {"a": 5.247, "b": 5.031, "c": 5.06}, "sites": [["Hf", "4a", 0.0325, 0.233, 0], ["O", "4a", 0.133, 0.43, 0.3602], ["O", "4a", 0.2321, 0.9611, 0.7499]], "relaxed_in": "r²SCAN", "starting_structure": "a calculated one from the Materials Project"}, "values": {"host_band_gap_eV": 7.19, "stable_charges": [1, -1], "further_charges_may_be_stable": true, "transition_levels": [{"charges": "+1/-1", "above_valence_band_eV": 2.46, "below_conduction_band_eV": 4.72}]}, "ground_state": {"method": "r²SCAN", "program": "our DFT code", "energy_above_hull_meV_per_atom": 20, "magnetic_order": "none"}, "notes_on_the_results": {"notes": ["With r²SCAN, VASP also relaxed the states that are stable or nearly so in a larger supercell, of 192 atoms whose images lie 14.3 Å apart, and corrected them likewise. That changed their energies by +0.01 eV at +1, −0.01 eV at 0 and −0.05 eV at −1. DD-RSH-CAM wasn't run in that cell, and its energies at those charges are given the same changes.", "As the Fermi level rises through the gap, the defect's charge goes from +1 to −1. (+1/−1) lies 2.46 eV above the valence-band top and 4.72 eV below the conduction-band bottom. It takes more than one electron at once, but there the charge 0 lies 0.09 eV higher, so near that a negative U isn't shown.", "Counting from the valence-band top, the study from r²SCAN's energies, in HSE06's gap of 6.1 eV, has (+1/−1) at 1.90 eV. That puts (+1/−1) 4.18 eV below HSE06's conduction-band bottom.", "At a charge of +1, it has 7 O at 2.05 to 2.42 Å, where Hf had 7 O at 2.03 to 2.29 Å. At a charge of −1, it has 7 O at 2.19 to 2.52 Å, where Hf had 7 O at 2.03 to 2.29 Å.", "The defect's own relaxation in DD-RSH-CAM gained 0.04 eV at +1, 0.03 eV at 0 and 0.03 eV at −1.", "The following capture's numbers are only for information, and aren't settled, since one of its two states isn't counted as stable. At a charge of +1 the defect can capture an electron from the conduction-band bottom, which frees 4.63 eV. The atoms then move, by 1.9 amu^½ Å in mass-weighted distance, and give 1.18 eV to phonons, so the emission peaks at 3.45 eV. Of that relaxation, 0.32 eV is the correction for the cell's size, mostly for the ions' polarisation beyond it. The motion and its forces are only those within the cell. By the forces that set off that motion, the phonons' mean energy is 77 meV, and so the Huang–Rhys factor is 15. That makes the band 0.71 eV wide at half its height in the cold, and 0.75 eV at 300 K. The two states' parabolas cross 2.5 eV up, which is the classical barrier to capture without light. Any error in DD-RSH-CAM's gap passes into these energies. This capture is at the level (+1/0), 2.55 eV above the valence-band top and 4.63 eV below the conduction-band bottom. That isn't among the levels above, since the state at a charge of 0 misses being stable by 0.09 eV where it comes nearest. In that state, with one unpaired electron and 65% of the atoms' spin on three O and one Bi, it has 7 O at 2.13 to 2.49 Å, where Hf had 7 O at 2.03 to 2.29 Å.", "The functionals r²SCAN, HSE06 and DD-RSH-CAM agree that this defect can turn positive (a donor level) or negative (an acceptor level), and that it is stable at a charge of +1 and −1. A level counts here however deep it is, and needn't dope the crystal. Further charges may be stable in each. The one level that can be compared is (+1/−1): r²SCAN, HSE06 and DD-RSH-CAM put it 31%, 30% and 34% of the way up their gaps, and differ by 4% of the gap. These results aren't independent: each hybrid starts from r²SCAN's structures and spins and tries no other charge, and r²SCAN takes HSE06's band edges.", "Across a series of dopants on Hf's site in this crystal, r²SCAN, HSE06 and DD-RSH-CAM mostly agree on the trend of the levels that all three give as values. Among 10 dopants, 29 pairs of those levels have the same charges and lie at least 5% of the gap apart in some functional, and all three put 26 of these pairs in the same order. That leaves out any level that one of them doesn't settle, on which they may agree less. On whether a dopant can turn positive, negative, both or neither anywhere in the gap, they agree for 10 of the 10 whose stable charges all three give.", "The remaining notes are on the crystal's structure and ground state.", "The crystal lies 20 meV per atom above another structure of this formula, a measured one (COD 1528988) in space group P2_1/c."]}, "run_times": {"this_property": ["Our DFT code, r²SCAN DFPT permittivity and Born charges with their ground state (12 atoms, 96 k-points, further k-points of its own for the field's response): 10 s on 16 vCPUs (AMD EPYC).", "Our DFT code, RPA@r²SCAN dielectric matrix at one q-point with its ground state (12 atoms, 4 k-points, 1,199 empty bands, 150 eV screening cutoff): 20 s on 16 vCPUs (AMD EPYC).", "Our DFT code, DD-RSH-CAM single point (12 atoms, 36 k-points): 30 s on 16 vCPUs (AMD EPYC).", "Our DFT code, DD-RSH-CAM's screened stand-in single point with band energies (12 atoms, 36 k-points, bands at 10 k-points): 87 s on 16 vCPUs (AMD EPYC).", "Our DFT code, r²SCAN single point (12 atoms, 96 k-points): 13 s on 4 vCPUs (AMD EPYC).", "Our DFT code, HSE06 single point with band energies (12 atoms, 36 k-points, bands at 10 k-points): 60 s on 16 vCPUs (AMD EPYC).", "Our DFT code, r²SCAN single point with band energies (12 atoms, 128 k-points, bands at 4 k-points): 17 s on 4 vCPUs (AMD EPYC).", "Our DFT code, r²SCAN DFPT Γ-point phonons, permittivity and Born charges with their ground state (12 atoms, 96 k-points, further k-points of its own for the field's response): 32 s on 16 vCPUs (AMD EPYC).", "pydefect, finite-size charge corrections, 33 runs: 2 to 3 s each on 4 vCPUs (Intel Xeon), summing to 71 s.", "Its runs, timed or not, include those on the perfect crystal, and the semilocal search for the defect's structures."]}}